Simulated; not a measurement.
{"formula": "SrLaVO4", "space_group": "Cc", "property": "effective masses", "method": {"name": "r²SCAN+U without spin–orbit coupling or phonons, as the bare bands' conductivity masses, averaged over each edge's carriers at 300 K", "program": "The DFT code and BoltzTraP2 26.3.1"}, "notes": ["A carrier's mass is the harmonic mean over directions.", "The distance to the next band is the least at one k-point, among the states within 0.1 eV of the edge.", "The moments are held in their order, which a real crystal may have lost at 300 K. Another order, even of nearly the same energy, can halve or double a heavy mass.", "Values are capped at 50 mₑ. A heavier mass is only rough, and the interpolation's noise can make it far too light.", "These masses can depend strongly on the U, and with the same U two codes differed by a quarter in one of our tests. Real carriers in such a crystal may hop as small polarons, which are left out.", "The remaining notes are on the crystal's structure and ground state.", "In our tests on oxides, the gap in r²SCAN with a U missed measured ones by 0.5 eV on average, and was about as often too wide as too narrow.", "r²SCAN+U can choose the wrong magnetic order, or give one to a crystal that really has none.", "With a U, an order of the d orbitals can distort a crystal far more than it really does."], "caution": "Some of these results are doubtful; see the notes after them.", "values": {"electron_mass_mₑ": 2.4, "electron_masses_by_direction_mₑ": {"along [101]": 1.1, "along [10−1]": 3.5, "along b": "over 50"}, "electron_density_of_states_mass_mₑ": 6.1, "effective_density_of_conduction_states_at_300_K_per_cm3": 3.8e+20, "distance_to_the_next_conduction_band_of_its_spin_eV": 0.0, "hole_mass_mₑ": 3.7, "hole_masses_by_direction_mₑ": {"at 2° from [101]": 2.0, "at 2° from [10−1]": 3.6, "along b": 34}, "hole_density_of_states_mass_mₑ": 8.6, "effective_density_of_valence_states_at_300_K_per_cm3": 6.3e+20, "distance_to_the_next_valence_band_of_its_spin_eV": 0.01}, "structure": {"cell": {"a": 5.475, "b": 12.601, "c": 5.513, "beta": 90.89}, "sites": [["Sr", "4a", 0, 0.1049, 0], ["La", "4a", 0.0151, 0.39, 0.0158], ["V", "4a", 0.0008, 0.2491, 0.5035], ["O", "4a", 0.0077, 0.4231, 0.4748], ["O", "4a", 0.2508, 0.2523, 0.7536], ["O", "4a", 0.2547, 0.2388, 0.2572], ["O", "4a", 0.4797, 0.4132, 0.0217]], "relaxed_in": "r²SCAN+U (U = 1 eV on V)", "starting_structure": "a calculated one from the Materials Project"}, "ground_state": {"method": "r²SCAN+U", "program": "dft", "energy_above_hull_meV_per_atom": 0, "magnetic_order": "antiferromagnetic"}, "notes_on_the_results": {"notes": ["Electrons: 1.07 mₑ along [101], 3.50 along [10−1] and 91 along b, with a harmonic mean of 2.43. Their density-of-states mass, with all bands and valleys, is 6.12 mₑ. At the edge's own wavevector, the next band of its spin lies 0.26 eV higher. Among the states within 0.1 eV of the edge, that vertical distance falls to zero.", "The gap of these bands, 1.19 eV, is well under HSE06's, 2.67, but HSE06 can overstate the gaps of such compounds, so either may be the nearer.", "The magnetic cell is twice as large as the crystal's primitive cell. That folds the bands, so the next band can be the same one, brought from another wavevector.", "The interpolation failed our checks on a uniform k-mesh of 150 points, so these masses are from one of 432, with any finer points near the band edges.", "A check of the slopes at some points suggests that the interpolation makes the holes about 11% too heavy.", "The remaining notes are on the crystal's structure and ground state.", "The crystal's relaxation began in space group Cmcm with 14 atoms in the primitive cell, and didn't keep that symmetry.", "Against the structure on which the magnetic orders were first compared, the lowest one's relaxation strains the crystal by up to 1.3% and shifts atoms by up to 0.13 Å."], "on_the_method": {"known_error": "We have no test on magnets or on bands as narrow as its holes', whose masses depend strongly on the functional and the U, and whose real carriers often hop as small polarons."}}, "run_times": {"this_property": ["r²SCAN+U single point with band energies, 14 runs (28 atoms, 150 k-points, spin-polarised): from 53 s (bands at 2 k-points) to 5.5 min (bands at 390 k-points) on 16 vCPUs (AMD EPYC), summing to 55 min.", "BoltzTraP2, band interpolation and Boltzmann transport (28 atoms, 12 bands, 601 irreducible k-points): 8 s on 4 vCPUs (Intel Xeon).", "BoltzTraP2, band interpolation and Boltzmann transport (28 atoms, 12 bands, 1,732 irreducible k-points): 42 s on 32 vCPUs (AMD EPYC).", "Together these used 15 vCPU-hours."]}}